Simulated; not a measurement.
{"formula": "Na2Ca3PuO6", "space_group": "C2/m", "property": "relaxed structure and formation energy", "method": {"name": "r²SCAN+U (U = 1 eV on Pu)", "program": "dft", "known_error": "On 18 oxides and halides of Np and Pu in our tests, each left out of the fit of its elements' energies, it missed measured formation enthalpies by 0.04 eV per atom on average, but, partly against estimated enthalpies, it put some halides 0.05 to 0.27 too low."}, "notes": ["A learned potential took the relaxation's first steps, and DFT finished it. No distortion of lower symmetry was looked for, except any that an order of spins or orbitals brings, so the crystal may be unstable against one.", "The values with spin–orbit coupling rest on a further run, with no atom moved and the spins started along c. All the others leave it out.", "The hull is built from a list of measured and predicted phases of these elements, in the same method. Most of those were relaxed by a learned potential and then loosely by DFT, which in a few left the potential's cell as it was.", "The energies of the metals with a U, and of O₂, F₂ and Cl₂, each have a shift that is fitted to measured formation enthalpies.", "The density takes Pu's mass number as 244.", "A label such as Ca1 counts that element's sites, in the structure's order.", "The formation energy is relative to bcc Na, fcc Ca, Pu's fitted energy and O₂'s fitted energy.", "Our list of phases has no other structure of this formula, so none was compared.", "The moments on plutonium are the spins alone, without the orbital moment, which opposes the spin and is usually as large or larger. The real moments on plutonium, and their order, may be quite different, or they may vanish.", "Plutonium has no stable isotope, so this crystal is radioactive.", "Its gap is called direct or indirect in the zone of the magnetic cell, which is twice as large as the crystal's primitive cell and folds its bands.", "The formation energy isn't corrected for spin–orbit coupling.", "In our tests on NpO₂ and PuO₂, the gap in r²SCAN+U was 0.9 to 1.4 eV too narrow (against the measured gaps in McCleskey et al., J. Appl. Phys. 113, 013515, 2013).", "r²SCAN+U can choose the wrong magnetic order, or give one to a crystal that really has none."], "caution": "Some of these results are doubtful; see the notes after them.", "structure": {"cell": {"a": 5.87, "b": 10.126, "c": 5.858, "beta": 109.44}, "sites": [["Na", "4g", 0, 0.1657, 0], ["Ca", "2c", 0, 0, 0.5], ["Ca", "4h", 0, 0.3272, 0.5], ["Pu", "2b", 0, 0.5, 0], ["O", "4i", 0.2797, 0, 0.249], ["O", "8j", 0.2393, 0.346, 0.2554]], "relaxed_in": "r²SCAN+U (U = 1 eV on Pu)", "before_relaxation": {"source": "a calculated one from the Alexandria database", "space_group": "C2/m", "cell": {"a": 5.939, "b": 10.24, "c": 5.874, "beta": 109.75}, "sites": [["Na", "4g", 0, 0.1661, 0], ["Ca", "2c", 0, 0, 0.5], ["Ca", "4h", 0, 0.3273, 0.5], ["Pu", "2b", 0, 0.5, 0], ["O", "4i", 0.2825, 0, 0.2443], ["O", "8j", 0.2382, 0.3468, 0.2554]]}}, "values": {"formation_energy_eV_per_atom": -2.963, "energy_above_hull_meV_per_atom": 0, "band_gap_eV": 1.89, "gap_is_direct": false, "least_direct_gap_eV": 1.95, "density_g_per_cm3": 5.12, "volume_Å3_per_atom": 13.68, "magnetic_order": "antiferromagnetic", "kind_of_order_is_decided_in_this_method": false, "net_moment_μB_per_formula_unit": 0.0, "band_gap_with_spin_orbit_eV": 1.9, "dimensions_of_bonding": 3, "is_polar": false, "nearest_neighbours_Å": {"Pu–O": 2.25, "Ca–O": 2.32, "Na–O": 2.46}, "neighbours": {"Na": "6 O (2 at 2.46, 2 at 2.47 and 2 at 2.48 Å) [NaO₆ octahedron, angles 84 to 94°]", "Ca1": "6 O (4 at 2.32 and 2 at 2.54 Å) [CaO₆ octahedron, angles 85 to 95°]", "Ca2": "6 O (2 at 2.32, 2 at 2.37 and 2 at 2.45 Å) [CaO₆ octahedron, angles 83 to 95°]", "Pu": "6 O (2 at 2.25 and 4 at 2.29 Å) [PuO₆ octahedron, angles 86 to 94°]", "O1": "1 Pu at 2.25 Å, 3 Ca (2 at 2.37 and 1 at 2.54 Å) and 2 Na at 2.46 Å", "O2": "1 Pu at 2.29 Å, 3 Ca (2 at 2.32 and 1 at 2.45 Å) and 2 Na at 2.47 and 2.48 Å"}, "shortest_distances_of_other_pairs_Å": {"Ca–Ca": 3.31, "Na–Ca": 3.35, "Na–Na": 3.36, "Na–Pu": 3.38, "Ca–Pu": 3.39}, "lowest_mixture_of_other_formulas": [{"formula": "CaO", "space_group": "Fm-3m", "share_of_atoms": 0.5, "formation_energy_eV_per_atom": -3.293, "structure_is_from": "the Materials Project"}, {"formula": "Na2PuO3", "space_group": "C2/c", "share_of_atoms": 0.5, "formation_energy_eV_per_atom": -2.634, "structure_is_by_analogy": true}], "energy_above_that_mixture_meV_per_atom": 0}, "notes_on_the_results": {"notes": ["The lowest orders that were compared lie within 1 meV per magnetic atom of each other, so in this method the crystal would order only below about 10 K, if at all, unless other pairs of spins couple more strongly.", "Through its 6 O, Na shares edges with 3 Na, 6 Ca and 3 Pu, and corners with 6 Ca. Through its 6 O, each Ca shares edges with 4 Na, 6 Ca and 2 Pu, and corners with 4 Na and 2 Pu. Through its 6 O, Pu shares edges with 6 Na and 6 Ca, and corners with 6 Ca.", "The magnetic order is undecided, since the lowest states are too close to rank with confidence.", "The gap depends on the order: in r²SCAN+U and on the same k-points, another state, with a net moment of 4.0 μB per formula unit, has a gap that is 0.14 eV narrower.", "Occupations of the f shells' natural orbitals, out of 1 for each spin, with U = 1 eV on Pu: Pu, majority 0.99 × 4, 0.18, 0.16, 0.10 and minority 0.13, 0.12, 0.10, 0.05 × 2, 0.04, 0.00. These 5f orbitals are found without spin–orbit coupling, which would mix them, so the real states are combinations of them.", "The electrons with a U may settle in several states, and this is the lowest that a search found in this cell."]}, "run_times": {"relaxation_and_ground_state": ["The learned potential PET-OMat, first guess at the structure, which DFT may not use (12 atoms): 8 s on 4 vCPUs (AMD EPYC).", "r²SCAN+U single point, 13 runs (spin-polarised): from 19 s (12 atoms, 32 k-points, light settings) to 61 s (12 atoms, 4×4×4 k-mesh) on 4 vCPUs (Intel Xeon), summing to 6.7 min.", "r²SCAN+U single point, 4 runs (spin-polarised): from 17 s (24 atoms, 20 k-points, light settings) to 97 s (24 atoms, 147 k-points) on 16 vCPUs (Intel Xeon), summing to 3.1 min.", "r²SCAN+U search for the lowest filling of the orbitals, 2 runs (spin-polarised, light settings): 26 s (24 atoms, 8 k-points) and 51 s (12 atoms, 3×3×3 k-mesh) on 4 vCPUs (Intel Xeon).", "r²SCAN+U relaxation (12 atoms, 4×4×4 k-mesh, spin-polarised, 7 steps): 71 s on 16 vCPUs (Intel Xeon).", "r²SCAN+U single point with band energies, 3 runs (24 atoms, spin-polarised): from 60 s (24 k-points, bands at 11 k-points) to 2.1 min (147 k-points, bands at 68 k-points) on 16 vCPUs (Intel Xeon), summing to 4.3 min.", "r²SCAN+U+SOC single point with band energies (24 atoms, 24 k-points, bands at 11 k-points): 86 s on 16 vCPUs (AMD EPYC).", "Together these used 3.2 vCPU-hours."]}}